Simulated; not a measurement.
{"formula": "CaGa2Br8", "space_group": "C2/m", "property": "band gap", "method": {"name": "HSE06, without phonons or spin–orbit coupling, but for the values that name the coupling", "program": "dft"}, "notes": ["The change that spin–orbit coupling makes to the gap is from HSE06 made self-consistent with it.", "Coordinates of k are in the reciprocal axes of the conventional cell."], "caution": "The crystal's structure or ground state is in some doubt; see the notes after the results.", "values": {"band_gap_eV": 4.29, "gap_type": "direct", "valence_top_at": "Γ", "conduction_bottom_at": "Γ", "least_direct_gap_eV": 4.29, "band_gap_with_spin_orbit_eV": 4.15, "least_direct_gap_with_spin_orbit_eV": 4.15}, "structure": {"cell": {"a": 13.713, "b": 8.114, "c": 6.52, "beta": 95.29}, "sites": [["Ca", "2a", 0, 0, 0], ["Ga", "4i", 0.1838, 0, 0.6309], ["Br", "4i", 0.1805, 0, 0.269], ["Br", "4i", 0.3445, 0, 0.762], ["Br", "8j", 0.0949, 0.2288, 0.7417]], "relaxed_in": "r²SCAN+rVV10", "starting_structure": "a calculated one from the Open Quantum Materials Database"}, "ground_state": {"method": "r²SCAN+rVV10", "program": "dft", "energy_above_hull_meV_per_atom": 6, "band_gap_eV": 3.51, "magnetic_order": "none"}, "notes_on_the_results": {"notes": ["The valence bands are as high at a point near k = (0.12, 0, 0.12), to within 0.01 eV.", "The remaining notes are on the crystal's structure and ground state.", "The crystal's relaxation moved far from the starting structure.", "The crystal lies 6 meV per atom above another structure of this formula, one built by analogy with a form of CuGa₂Cl₈, in space group P2_1/c."], "on_the_method": {"known_error": "In our tests on ten ionic halides to which it gave 4 to 6 eV, HSE06 was 1.1 to 2.6 eV narrower than the measured band gap."}}, "run_times": {"this_property": ["HSE06 single point with band energies (11 atoms, 18 k-points, bands at 6 k-points): 16 s on 16 vCPUs (AMD EPYC).", "r²SCAN+SOC single point with band energies (11 atoms, 24 k-points, with a search for the band edges over many further k-points): 13 s on 16 vCPUs (Intel Xeon).", "HSE06 single point with band energies (11 atoms, 12 k-points, bands at 5 k-points): 17 s on 16 vCPUs (Intel Xeon).", "HSE06+SOC single point with band energies (11 atoms, 12 k-points, bands at 1 k-point): 70 s on 16 vCPUs (Intel Xeon).", "r²SCAN single point, 2 runs (11 atoms): 10 s (30 k-points) and 22 s (120 k-points) on 4 vCPUs (Intel Xeon).", "r²SCAN single point with band energies (11 atoms, 30 k-points, bands at 67 k-points): 7 s on 16 vCPUs (Intel Xeon).", "r²SCAN single point with band energies, 2 runs (11 atoms, 30 k-points): 18 s (bands at 5 k-points) and 21 s (bands at 15 k-points) on 4 vCPUs (Intel Xeon).", "Together these used 38 vCPU-minutes."]}}